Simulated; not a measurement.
{"formula": "K4ZnAs2", "space_group": "R-3m", "property": "point defect", "of": {"defect": "Zn on As's site"}, "method": {"name": "r²SCAN+rVV10 supercell at one k-point, searched from several starting structures in PBEsol, corrected for its size, and set against HSE06's band edges", "program": "VASP 6.6.1, with our DFT code for the band edges and the permittivity, and pydefect 0.10.1 for the correction"}, "notes": ["Charges from +3 to −3 were calculated, in a supercell of 56 atoms whose images lie 11.4 Å apart. There, at one mean-value k-point, away from Γ, VASP relaxed 20 defect structures with PBEsol, and then, with r²SCAN+rVV10, the best at each charge that the defect held. A relaxation stops, often at its first step in the second functional, once it is predicted to gain under 4 meV more in the first or 8 meV in the second, and that gain is counted. One that runs out of steps may have up to 50 meV left. The size correction (after Kumagai and Oba) uses a static permittivity of 6.4 to 10.3 by axis.", "Each charge's spin was chosen at a k-point that splits degenerate levels, and in PBEsol unless another came close there, so a higher one may be the true one. Only the nearest neighbours are listed, so longer bonds may be left out.", "The remaining notes are on the crystal's structure and ground state.", "The gap in r²SCAN+rVV10 is typically 20 to 30% too narrow, by our tests."], "caution": "Some of these results are doubtful; see the notes after them.", "structure": {"cell": {"a": 5.69, "c": 26.706}, "sites": [["K", "6c", 0, 0, 0.2085], ["K", "6c", 0, 0, 0.3829], ["Zn", "3a", 0, 0, 0], ["As", "6c", 0, 0, 0.0854]], "relaxed_in": "r²SCAN+rVV10", "starting_structure": "a measured one from the Crystallography Open Database"}, "values": {"host_band_gap_eV": 1.43, "stable_charges": [1, 0], "transition_levels": [{"charges": "+1/0", "above_valence_band_eV": 0.69, "below_conduction_band_eV": 0.74}], "formation_energy_with_fermi_level_at_valence_band_top_eV": {"+2": 0.97, "+1": 0.77, "0": 1.46, "-1": 3.06}, "formation_energy_with_fermi_level_in_mid_gap_eV": 1.46, "growth_for_these_energies": {"favours_the_defect": "most", "chemical_potentials_from_elements_at_0_K_eV": {"Zn": -0.11, "As": -1.95}, "in_equilibrium_with": ["elemental K", "solid KZn₁₃ from the Materials Project"]}, "opposite_growth": {"chemical_potentials_from_elements_at_0_K_eV": {"Zn": -0.89, "As": -0.92}, "in_equilibrium_with": ["solid K₃As from the Materials Project", "solid K₅As₄ from the Materials Project"], "adds_to_formation_energy_eV": 1.8}, "capture_of_a_carrier": {"charge_before": 1, "captures": "electron", "zero_phonon_line_eV": 0.74, "relaxation_energy_eV": 0.32, "mean_phonon_energy_meV": 16, "huang_rhys_factor": 19.4, "classical_barrier_to_nonradiative_capture_eV": 0.14, "emission_peak_if_radiative_eV": 0.42, "emission_width_at_300_K_eV": 0.31}}, "ground_state": {"method": "r²SCAN+rVV10", "program": "our DFT code", "energy_above_hull_meV_per_atom": 0, "magnetic_order": "none"}, "notes_on_the_results": {"notes": ["Aligned by the mean electrostatic potential, HSE06's valence-band top lies 0.21 eV below r²SCAN+rVV10's, and its conduction-band bottom 0.13 eV above r²SCAN+rVV10's, whose gap is 1.09 eV with the supercell's settings. Unless it is said below, a deep level stays put while those edges move, so its depth changes by that edge's shift.", "No negative state was found to be stable in the gap (though the crossing (0/−1) lies only 0.17 eV inside the conduction band).", "At a charge of 0, with one unpaired electron and 52% of the atoms' spin on one Zn, two K and one As, it has 1 Zn at 2.47 Å and 3 K at 3.37 to 3.48 Å, where As had 1 Zn at 2.28 Å and 3 K at 3.29 to 3.45 Å. At a charge of +1, it has 1 Zn at 2.54 Å and 4 K at 3.45 to 3.59 Å, where As had 1 Zn at 2.28 Å and 4 K at 3.29 to 3.45 Å.", "At a charge of +1 the defect can capture an electron from the conduction-band bottom, which frees 0.74 eV. The atoms then move, by 2.9 amu^½ Å in mass-weighted distance, and give 0.32 eV to phonons, so the emission peaks at 0.42 eV. Of that relaxation, 0.14 eV is the correction for the cell's size, mostly for the ions' polarisation beyond it. The motion and its forces are only those within the cell. By the forces that set off that motion, the phonons' mean energy is 16 meV, and so the Huang–Rhys factor is 19. That makes the band 0.17 eV wide at half its height in the cold, and 0.31 eV at 300 K. The two states' parabolas cross 0.14 eV up, which is the classical barrier to capture without light. Any error in HSE06's gap passes into these energies. Stiff modes rule the phonons' mean energy, so the Huang–Rhys factor is a lower bound. In our tests in GaN, this method's emission peaks were 0.15 to 0.9 eV too low.", "The spin isn't settled, since with two unpaired electrons the charge of +1 lies only about 0.13 eV higher than with none; and with three unpaired electrons the charge of 0 lies only about 0.14 eV higher than with one.", "With the Fermi level at the valence-band top, the formation energy is 1.91 eV at a charge of +3, 5.51 eV at −2 and 8.46 eV at −3. By these runs those charges are never stable, and in a larger cell the defect may not keep them."], "on_the_method": {"known_error": "This sort of defect wasn't checked systematically, but donors' levels deeper than 0.1 eV were 0.4 eV from measured ones on average, and anion vacancies' 0.6 eV; formation energies were 0.5 eV off for Schottky and Frenkel pairs, nearly all in halides, and a like calculation of neutral oxygen vacancies was 0.8 eV off."}}, "run_times": {"this_property": ["Our DFT code, r²SCAN single point, 2 runs (7 atoms): 5 s (32 k-points) and 8 s (196 k-points) on 4 vCPUs (AMD EPYC).", "Our DFT code, r²SCAN single point with band energies, 3 runs (7 atoms, 32 k-points): from 6 s (bands at 12 k-points) to 10 s (bands at 47 k-points) on 4 vCPUs (AMD EPYC), summing to 23 s.", "Our DFT code, HSE06 single point (7 atoms, 64 k-points): 46 s on 16 vCPUs (AMD EPYC).", "Our DFT code, r²SCAN single point with band energies (7 atoms, 108 k-points, bands at 4 k-points): 6 s on 4 vCPUs (AMD EPYC).", "Our DFT code, r²SCAN DFPT Γ-point phonons, permittivity and Born charges with their ground state (7 atoms, 108 k-points, further k-points of its own for the field's response): 30 s on 16 vCPUs (AMD EPYC).", "pydefect, finite-size charge corrections, 24 runs: 2 to 3 s each on 4 vCPUs, summing to 51 s.", "Its runs, timed or not, include those on the perfect crystal, and any on an element, but not those behind its hull of competing phases."]}}